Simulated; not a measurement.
{"formula": "Pu3Cl3F5", "space_group": "P-62m", "property": "Bader charges", "method": {"name": "r²SCAN+U (U = 1 eV on Pu), with Bader's analysis of the density", "program": "our DFT code", "known_error": "In our tests on over 100 crystals, our DFT code's and VASP's mean charges of an element differed by 0.01 e in the median, and by about 0.3 e at most, in perchlorates, where our DFT code's match a calculation with all the electrons."}, "notes": ["A Bader charge is not an oxidation state: in a salt it's usually smaller, and in an alloy it also counts how the atoms share the space.", "Our own script averages the atoms' charges, and gives any maximum of the density on a bond between two like atoms of a non-metal or metalloid to those atoms.", "Electrons between the atoms, as in an electride, count as an atom's unless the density has a maximum there.", "The values leave out spin–orbit coupling.", "The remaining notes are on the crystal's structure and ground state.", "The ground state's moments on plutonium are the spins alone, without the orbital moments that spin–orbit coupling brings. The real moments on plutonium, and their order, may be quite different, and in many such metals they vanish.", "r²SCAN+U can choose the wrong magnetic order, or give one to a crystal that really has none."], "caution": "The crystal's structure or ground state is in some doubt; see the notes after the results.", "values": {"mean_charges_e": {"Pu": 2.1, "Cl": -0.75, "F": -0.81}, "mean_basin_volumes_Å3": {"Pu": 20.6, "Cl": 39.0, "F": 15.9}}, "structure": {"cell": {"a": 7.364, "c": 5.516}, "sites": [["Pu", "3f", 0.3549, 0, 0], ["Cl", "3g", 0.3236, 0, 0.5], ["F", "2c", "1/3", "2/3", 0], ["F", "3f", 0.7142, 0, 0]], "relaxed_in": "r²SCAN+U (U = 1 eV on Pu)", "starting_structure": "a calculated one from the Alexandria database"}, "ground_state": {"method": "r²SCAN+U", "program": "our DFT code", "energy_above_hull_meV_per_atom": 98, "magnetic_order": "ferromagnetic", "kind_of_order_is_decided_in_this_method": false}, "notes_on_the_results": {"notes": ["The remaining notes are on the crystal's structure and ground state.", "The lowest calculated mixture of competing phases rests on the fitted energy of Pu, with which that metal's compounds can be off by 1 eV for each of its atoms. Alloys and other metal-rich compounds of Pu are left out in r²SCAN+U, and one of them might lower the mixture.", "The magnetic order is undecided, since the lowest states are too close to rank with confidence.", "The crystal comes out as a metal with its U, which suits insulators: a U favours moments, and an order of charges or orbitals that would open a gap can be missed."]}, "run_times": {"this_property": ["Our DFT code, r²SCAN+U single point with Bader charges (11 atoms, 432 k-points, spin-polarised): 95 s on 16 vCPUs (Intel Xeon)."]}}